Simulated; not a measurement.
{"formula": "Ag5BiF8", "space_group": "I-4", "property": "electric field gradients and quadrupole couplings", "method": {"name": "r²SCAN", "program": "dft", "known_error": "In our tests on 74 crystals, 83 quadrupole couplings of various elements lay typically 10% from the measured ones, and within 25% four times in five, though small ones can be far off."}, "notes": ["The gradients are for atoms at rest. Vzz is the tensor's principal value of largest size. A coupling is the size of eQVzz/h, for the isotope's tabulated quadrupole moment Q (Stone, IAEA, INDC(NDS)-0833, 2021, and for Bi arXiv:2503.19488). A site's number counts its element's sites in the structure's order. The gradients are calculated with harder PAW data than usual, which can change the gradients at elements other than Bi by about a tenth.", "Spin–orbit coupling is left out, which can move the gradients at and beside Bi. In our tests it moved some heavy elements' by next to nothing, and Bi's in Bi₂Se₃ by over half.", "The remaining notes are on the crystal's structure and ground state.", "r²SCAN puts Cu's and Ag's filled d levels too high, so such a compound's gap is typically 1 to 2 eV too narrow, and can close."], "values": {"sites": {"Ag1": {"Vzz_1e21_V_per_m2": 12.7, "asymmetry": 0.0}, "Ag2": {"Vzz_1e21_V_per_m2": 3.8, "asymmetry": 0.53}, "Bi": {"Vzz_1e21_V_per_m2": 0.62, "asymmetry": 0.0, "Vzz_axis": "along c", "isotope": "209Bi", "quadrupole_coupling_size_MHz": 6.35, "highest_NQR_line_MHz": 1.06}, "F1": {"Vzz_1e21_V_per_m2": 4.75, "asymmetry": 0.33}, "F2": {"Vzz_1e21_V_per_m2": 3.14, "asymmetry": 0.58}}}, "structure": {"cell": {"a": 7.301, "c": 7.365}, "sites": [["Ag", "2a", 0, 0, 0], ["Ag", "8g", 0.0927, 0.2504, 0.6635], ["Bi", "2c", 0, 0.5, 0.25], ["F", "8g", 0.0478, 0.3214, 0.9834], ["F", "8g", 0.0706, 0.2009, 0.3345]], "relaxed_in": "r²SCAN", "starting_structure": "a guess, made by putting other elements into another crystal's structure, and relaxing or resizing it with learned potentials"}, "ground_state": {"method": "r²SCAN", "program": "dft", "energy_above_hull_meV_per_atom": 1, "magnetic_order": "none"}, "notes_on_the_results": {"notes": ["By Löwdin's projections, Bi's p orbital along the axis of Vzz holds 0.44 electrons, and the two across it 0.44 each on average. These counts move charge from anions to cations, so they compare only between sites with like neighbours, and to about 0.03 electron. In our tests an imbalance of under 0.2 electron followed the gradient poorly."]}, "run_times": {"this_property": ["r²SCAN single point with electric field gradients (14 atoms, 192 k-points, 800 eV cutoff): 41 s on 4 vCPUs (AMD EPYC).", "r²SCAN single point (14 atoms, 192 k-points): 24 s on 4 vCPUs (AMD EPYC).", "Together these used 4.3 vCPU-minutes."]}}